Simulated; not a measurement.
{"formula": "Ta6FeGa2", "space_group": "P-62m", "property": "magnetic ground state among collinear orders", "method": {"name": "r²SCAN", "program": "dft", "known_error": "On metals of V to Ni other than oxides and halides in our tests, it told rightly whether a magnet has a net moment or is an antiferromagnet in 82 of 96, made strong magnets' net moments 14% too large on average, and gave moments to 13 of 22 that have no magnetic order. Its competing phases and elements may have used any of our builds. Put on one zero, their energies agreed within 0.13 meV per atom in nine of ten, but about one magnetic run in fifty ended in another state."}, "notes": ["The moments are spins alone, and a site's is that within a sphere whose radius is about 0.4 of its atom's shortest bond.", "A label such as Ta2 counts that element's sites, in the structure's order.", "The values with spin–orbit coupling rest on a further run, with no atom moved and the spins started along c. All the others leave it out.", "The polarisation is averaged over about 0.1 eV.", "Moments that are too large can reverse the polarisation's sign, as they do in iron.", "r²SCAN puts the magnetic metals Cr, Fe and Co too low in energy beside many of their compounds, so one that has been made can seem unstable, most of all where that element is among its competing phases.", "In our tests r²SCAN made most magnetic metals' net moments too large, a few by over half. A weak moment can be several times too large, and even a large one may not be real."], "caution": "Some of these results are doubtful; see the notes after them.", "values": {"magnetic_order": "ferromagnetic", "kind_of_order_is_decided_in_this_method": false, "net_moment_μB_per_formula_unit": 0.32, "magnetisation_T": 0.026, "site_moments_μB": {"Ta2": -0.06, "Fe": 0.64}, "spin_polarisation_at_fermi_level_percent": 2, "with_spin_orbit": {"sizes_of_spin_moments_μB": {"Fe": 0.68}, "net_spin_moment_μB_per_formula_unit": 0.36}, "without_it_on_the_same_k_points": {"sizes_of_spin_moments_μB": {"Fe": 0.68}, "net_spin_moment_μB_per_formula_unit": 0.35}, "list_of_orders": [{"order": "parallel spins", "energy_meV_per_magnetic_atom": 0}, {"order": "no moments", "energy_meV_per_magnetic_atom": 3.2}, {"order": "spins opposed in 2/3 of the Fe–Fe pairs at 7.20 Å", "energy_meV_per_magnetic_atom": 3.4}]}, "structure": {"cell": {"a": 7.205, "c": 3.293}, "sites": [["Ta", "3f", 0.407, 0, 0], ["Ta", "3g", 0.7466, 0, 0.5], ["Fe", "1a", 0, 0, 0], ["Ga", "2d", "1/3", "2/3", 0.5]], "relaxed_in": "r²SCAN", "starting_structure": "a calculated one from the Open Quantum Materials Database"}, "ground_state": {"method": "r²SCAN", "program": "dft", "energy_above_hull_meV_per_atom": 30}, "notes_on_the_results": {"notes": ["By their coarse meshes of k-points, the list's energies can be several meV off.", "The magnetic order is undecided, since the lowest states are too close to rank with confidence. One of them has no moments, and the values are for another. DFT often gives a metal weak moments that the real one lacks, so this one's may not be real.", "This is the lowest state found from 11 collinear starts. The list's distances and energies, per Fe, are from rougher runs with fewer k-points, on the structure relaxed from parallel spins. With the two compared states relaxed and with the full k-points, the best other state lies 1.7 meV per Fe higher."]}}